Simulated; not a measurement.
{"series": "A radical breaks one of a surface atom's bonds (the etchant: H; the atom's end groups: H; the atom's bonds to the solid: 3; the atom that the radical attacks: the reacting one; the kind of bond: one to the solid)", "what_changes": "the surface and its site, and where an atom has unlike bonds the one that breaks", "about": "These values are gathered from the members' own records, and the series may have further members that aren't given here. A pair of members is compared in the methods that have both. The methods disagree on it if two put it in opposite orders, each by more than any stated margin, and it's otherwise too close to tell if one is within that margin. Signs are counted likewise. A percentage is null where the mean size is within the margin. Agreement between methods doesn't show that they're right.", "quantities": [{"quantity": "the barrier from the lowest earlier minimum on the surface to the saddle, in eV", "methods_and_checks": [{"for": ["Ge(100)-(2×1), with one H on each dimer atom; site 1; (*Ge)₂(*GeH)GeH; bond to *Ge (a back bond)", "Si(100)-(2×1), with one H on each dimer atom; site 1; (*Si)₂(*SiH)SiH; bond to *Si (a back bond)", "Si(100)-(2×1), with one H on each dimer atom; site 1; (*Si)₂(*SiH)SiH; bond to *SiH (a dimer bond)", "Si(111), with one H on each top Si atom; site 1; (*Si)₃SiH; bond to *Si (a back bond)", "Si₀.₅Ge₀.₅(100)-(2×1), with one H on each dimer atom; site 1; (*Ge)₂(*SiH)GeH; bond to *Ge (a back bond)", "Si₀.₅Ge₀.₅(100)-(2×1), with one H on each dimer atom; site 2; (*Ge)(*GeH)(*Si)SiH; bond to *GeH (a dimer bond)", "Si₀.₅Ge₀.₅(100)-(2×1), with one H on each dimer atom; site 3; (*Si)₂(*SiH)GeH; bond to *Si (a back bond)", "Si₀.₅Ge₀.₅(100)-(2×1), with one H on each dimer atom; site 4; (*Ge)₂(*GeH)SiH; bond to *GeH (a dimer bond)", "diamond(100)-(2×1), with one H on each dimer atom; site 1; (*C)₂(*CH)CH; bond to *C (a back bond)", "diamond(100)-(2×1), with one H on each dimer atom; site 1; (*C)₂(*CH)CH; bond to *CH (a dimer bond)"], "about": "Plane-wave PAW DFT on slabs in the DFT code, with no zero-point terms. A learned potential proposed the structures, r²SCAN+rVV10 converged them, and any other method is a single point on those. For five abstractions of H from silanes and germane by H or Br atoms in the gas, whose measured activation energies are 0.03 to 0.22 eV, r²SCAN+rVV10 and HSE06-D3(BJ) gave no barrier, and CCSD(T) on r²SCAN+rVV10's paths was 67% too low, so all missed our mark. The highest step of one atom's removal didn't predict the measured activation energies of eight whole etches of Si and SiO₂, and missed our mark. Three of those, all by halogens or their atoms, had a stage for which no path to a stable product was found, and the other five were off by 0.8 eV on average (about 80%). RPBE has no dispersion term, so can put a state that dispersion binds, as it does a large adsorbed molecule, far too high. The methods' agreement is therefore also counted without it. A value “on a cluster” is a hybrid's on the slab, corrected to the named method on a cluster that is cut from it, and so isn't independent of that hybrid's."}, {"for": ["Si₀.₅Ge₀.₅(100)-(2×1), with one H on each dimer atom; site 1; (*Ge)₂(*SiH)GeH; bond to *SiH (a dimer bond)", "Si₀.₅Ge₀.₅(100)-(2×1), with one H on each dimer atom; site 3; (*Si)₂(*SiH)GeH; bond to *SiH (a dimer bond)"], "about": "Plane-wave PAW DFT on slabs in the DFT code, with no zero-point terms. A learned potential proposed the structures, r²SCAN+rVV10 converged them, and any other method is a single point on those. For five abstractions of H from silanes and germane by H or Br atoms in the gas, whose measured activation energies are 0.03 to 0.22 eV, r²SCAN+rVV10 and HSE06-D3(BJ) gave no barrier, and CCSD(T) on r²SCAN+rVV10's paths was 67% too low, so all missed our mark. The highest step of one atom's removal didn't predict the measured activation energies of eight whole etches of Si and SiO₂, and missed our mark. Three of those, all by halogens or their atoms, had a stage for which no path to a stable product was found, and the other five were off by 0.8 eV on average (about 80%). RPBE has no dispersion term, so can put a state that dispersion binds, as it does a large adsorbed molecule, far too high. The methods' agreement is therefore also counted without it."}], "members": [{"member": "Ge(100)-(2×1), with one H on each dimer atom; site 1; (*Ge)₂(*GeH)GeH; bond to *Ge (a back bond)", "note": "A path with no barrier was found. A search for the etchant's first reaction there has a record of its own. Its path was found by leading the etchant in along one line, and a free one may react elsewhere first."}, {"member": "Si(100)-(2×1), with one H on each dimer atom; site 1; (*Si)₂(*SiH)SiH; bond to *Si (a back bond)", "note": "A path with no barrier was found. A search for the etchant's first reaction there has a record of its own. Its path was found by leading the etchant in along one line, and a free one may react elsewhere first."}, {"member": "Si(100)-(2×1), with one H on each dimer atom; site 1; (*Si)₂(*SiH)SiH; bond to *SiH (a dimer bond)", "note": "A path with no barrier was found. Its path was found by leading the etchant in along one line, and a free one may react elsewhere first."}, {"member": "Si(111), with one H on each top Si atom; site 1; (*Si)₃SiH; bond to *Si (a back bond)", "note": "A path with no barrier was found. A search for the etchant's first reaction there has a record of its own. Its path was found by leading the etchant in along one line, and a free one may react elsewhere first."}, {"member": "Si₀.₅Ge₀.₅(100)-(2×1), with one H on each dimer atom; site 1; (*Ge)₂(*SiH)GeH; bond to *Ge (a back bond)", "note": "A path with no barrier was found. A search for the etchant's first reaction there has a record of its own. Its path was found by leading the etchant in along one line, and a free one may react elsewhere first."}, {"member": "Si₀.₅Ge₀.₅(100)-(2×1), with one H on each dimer atom; site 1; (*Ge)₂(*SiH)GeH; bond to *SiH (a dimer bond)", "note": "A path with no barrier was found. A search for the etchant's first reaction there has a record of its own. Its path was found by leading the etchant in along one line, and a free one may react elsewhere first."}, {"member": "Si₀.₅Ge₀.₅(100)-(2×1), with one H on each dimer atom; site 2; (*Ge)(*GeH)(*Si)SiH; bond to *GeH (a dimer bond)", "note": "A path with no barrier was found. A search for the etchant's first reaction there has a record of its own. Its path was found by leading the etchant in along one line, and a free one may react elsewhere first."}, {"member": "Si₀.₅Ge₀.₅(100)-(2×1), with one H on each dimer atom; site 3; (*Si)₂(*SiH)GeH; bond to *Si (a back bond)", "note": "A path with no barrier was found. A search for the etchant's first reaction there has a record of its own. Its path was found by leading the etchant in along one line, and a free one may react elsewhere first."}, {"member": "Si₀.₅Ge₀.₅(100)-(2×1), with one H on each dimer atom; site 3; (*Si)₂(*SiH)GeH; bond to *SiH (a dimer bond)", "note": "A path with no barrier was found. A search for the etchant's first reaction there has a record of its own. Its path was found by leading the etchant in along one line, and a free one may react elsewhere first."}, {"member": "Si₀.₅Ge₀.₅(100)-(2×1), with one H on each dimer atom; site 4; (*Ge)₂(*GeH)SiH; bond to *GeH (a dimer bond)", "note": "A path with no barrier was found. A search for the etchant's first reaction there has a record of its own. Its path was found by leading the etchant in along one line, and a free one may react elsewhere first."}, {"member": "diamond(100)-(2×1), with one H on each dimer atom; site 1; (*C)₂(*CH)CH; bond to *C (a back bond)", "note": "Its own record lists a doubt. A search for the etchant's first reaction there has a record of its own. Its path was found by leading the etchant in along one line, and a free one may react elsewhere first.", "r²SCAN+rVV10": 1.57, "CCSD(T) on a cluster": 1.79, "HSE06-D3(BJ)": 1.69, "rev-vdW-DF2": 1.49, "RPBE": 1.59, "ωB97M-V": 1.79}, {"member": "diamond(100)-(2×1), with one H on each dimer atom; site 1; (*C)₂(*CH)CH; bond to *CH (a dimer bond)", "note": "Its own record lists a doubt.", "r²SCAN+rVV10": 1.45, "CCSD(T) on a cluster": 1.68, "HSE06-D3(BJ)": 1.61, "rev-vdW-DF2": 1.38, "RPBE": 1.52, "ωB97M-V": 1.67}], "agreement": {"margin": 0.03, "all methods but CCSD(T) on a cluster and RPBE": {"on_each_member's_sign": {"agree": 2, "disagree": 0}, "on_each_pair's_order": {"agree": 1, "disagree": 0}}, "all methods": {"on_each_member's_sign": {"agree": 2, "disagree": 0}, "on_each_pair's_order": {"agree": 1, "disagree": 0}}, "HSE06-D3(BJ) against r²SCAN+rVV10": {"on_each_member's_sign": {"agree": 2, "disagree": 0}, "on_each_pair's_order": {"agree": 1, "disagree": 0}, "mean_difference": 0.14, "mean_absolute_difference_as_percent_of_the_mean_size": 9.3, "mean_absolute_difference_in_changes_between_members_as_percent_of_their_mean_size": 33.3}, "rev-vdW-DF2 against r²SCAN+rVV10": {"on_each_member's_sign": {"agree": 2, "disagree": 0}, "on_each_pair's_order": {"agree": 1, "disagree": 0}, "mean_difference": -0.075, "mean_absolute_difference_as_percent_of_the_mean_size": 5.0, "mean_absolute_difference_in_changes_between_members_as_percent_of_their_mean_size": 8.3}, "ωB97M-V against r²SCAN+rVV10": {"on_each_member's_sign": {"agree": 2, "disagree": 0}, "on_each_pair's_order": {"agree": 1, "disagree": 0}, "mean_difference": 0.22, "mean_absolute_difference_as_percent_of_the_mean_size": 14.6, "mean_absolute_difference_in_changes_between_members_as_percent_of_their_mean_size": 0.0}, "CCSD(T) on a cluster against r²SCAN+rVV10": {"on_each_member's_sign": {"agree": 2, "disagree": 0}, "on_each_pair's_order": {"agree": 1, "disagree": 0}, "mean_difference": 0.225, "mean_absolute_difference_as_percent_of_the_mean_size": 14.9, "mean_absolute_difference_in_changes_between_members_as_percent_of_their_mean_size": 8.3}, "RPBE against r²SCAN+rVV10": {"on_each_member's_sign": {"agree": 2, "disagree": 0}, "on_each_pair's_order": {"agree": 1, "disagree": 0}, "mean_difference": 0.045, "mean_absolute_difference_as_percent_of_the_mean_size": 3.0, "mean_absolute_difference_in_changes_between_members_as_percent_of_their_mean_size": 41.7}}}, {"quantity": "the largest rise on the whole way from the reactants to the products, any desorption included, in eV", "methods_and_checks": [{"for": ["Ge(100)-(2×1), with one H on each dimer atom; site 1; (*Ge)₂(*GeH)GeH; bond to *Ge (a back bond)", "Si(100)-(2×1), with one H on each dimer atom; site 1; (*Si)₂(*SiH)SiH; bond to *Si (a back bond)", "Si(100)-(2×1), with one H on each dimer atom; site 1; (*Si)₂(*SiH)SiH; bond to *SiH (a dimer bond)", "Si(111), with one H on each top Si atom; site 1; (*Si)₃SiH; bond to *Si (a back bond)", "Si₀.₅Ge₀.₅(100)-(2×1), with one H on each dimer atom; site 1; (*Ge)₂(*SiH)GeH; bond to *Ge (a back bond)", "Si₀.₅Ge₀.₅(100)-(2×1), with one H on each dimer atom; site 2; (*Ge)(*GeH)(*Si)SiH; bond to *GeH (a dimer bond)", "Si₀.₅Ge₀.₅(100)-(2×1), with one H on each dimer atom; site 3; (*Si)₂(*SiH)GeH; bond to *Si (a back bond)", "Si₀.₅Ge₀.₅(100)-(2×1), with one H on each dimer atom; site 4; (*Ge)₂(*GeH)SiH; bond to *GeH (a dimer bond)", "diamond(100)-(2×1), with one H on each dimer atom; site 1; (*C)₂(*CH)CH; bond to *C (a back bond)", "diamond(100)-(2×1), with one H on each dimer atom; site 1; (*C)₂(*CH)CH; bond to *CH (a dimer bond)"], "about": "Plane-wave PAW DFT on slabs in the DFT code, with no zero-point terms. A learned potential proposed the structures, r²SCAN+rVV10 converged them, and any other method is a single point on those. For five abstractions of H from silanes and germane by H or Br atoms in the gas, whose measured activation energies are 0.03 to 0.22 eV, r²SCAN+rVV10 and HSE06-D3(BJ) gave no barrier, and CCSD(T) on r²SCAN+rVV10's paths was 67% too low, so all missed our mark. The highest step of one atom's removal didn't predict the measured activation energies of eight whole etches of Si and SiO₂, and missed our mark. Three of those, all by halogens or their atoms, had a stage for which no path to a stable product was found, and the other five were off by 0.8 eV on average (about 80%). RPBE has no dispersion term, so can put a state that dispersion binds, as it does a large adsorbed molecule, far too high. The methods' agreement is therefore also counted without it. A value “on a cluster” is a hybrid's on the slab, corrected to the named method on a cluster that is cut from it, and so isn't independent of that hybrid's."}, {"for": ["Si₀.₅Ge₀.₅(100)-(2×1), with one H on each dimer atom; site 1; (*Ge)₂(*SiH)GeH; bond to *SiH (a dimer bond)", "Si₀.₅Ge₀.₅(100)-(2×1), with one H on each dimer atom; site 3; (*Si)₂(*SiH)GeH; bond to *SiH (a dimer bond)"], "about": "Plane-wave PAW DFT on slabs in the DFT code, with no zero-point terms. A learned potential proposed the structures, r²SCAN+rVV10 converged them, and any other method is a single point on those. For five abstractions of H from silanes and germane by H or Br atoms in the gas, whose measured activation energies are 0.03 to 0.22 eV, r²SCAN+rVV10 and HSE06-D3(BJ) gave no barrier, and CCSD(T) on r²SCAN+rVV10's paths was 67% too low, so all missed our mark. The highest step of one atom's removal didn't predict the measured activation energies of eight whole etches of Si and SiO₂, and missed our mark. Three of those, all by halogens or their atoms, had a stage for which no path to a stable product was found, and the other five were off by 0.8 eV on average (about 80%). RPBE has no dispersion term, so can put a state that dispersion binds, as it does a large adsorbed molecule, far too high. The methods' agreement is therefore also counted without it."}], "members": [{"member": "Ge(100)-(2×1), with one H on each dimer atom; site 1; (*Ge)₂(*GeH)GeH; bond to *Ge (a back bond)", "note": "No saddle was found. Its own record lists a doubt. A search for the etchant's first reaction there has a record of its own. Its path was found by leading the etchant in along one line, and a free one may react elsewhere first.", "r²SCAN+rVV10": 0.0}, {"member": "Si(100)-(2×1), with one H on each dimer atom; site 1; (*Si)₂(*SiH)SiH; bond to *Si (a back bond)", "note": "No saddle was found. Its own record lists a doubt. A search for the etchant's first reaction there has a record of its own. Its path was found by leading the etchant in along one line, and a free one may react elsewhere first.", "r²SCAN+rVV10": 0.0}, {"member": "Si(100)-(2×1), with one H on each dimer atom; site 1; (*Si)₂(*SiH)SiH; bond to *SiH (a dimer bond)", "note": "No saddle was found. Its own record lists a doubt. Its path was found by leading the etchant in along one line, and a free one may react elsewhere first.", "r²SCAN+rVV10": 0.0}, {"member": "Si(111), with one H on each top Si atom; site 1; (*Si)₃SiH; bond to *Si (a back bond)", "note": "No saddle was found. Its own record lists a doubt. A search for the etchant's first reaction there has a record of its own. Its path was found by leading the etchant in along one line, and a free one may react elsewhere first.", "r²SCAN+rVV10": 0.0}, {"member": "Si₀.₅Ge₀.₅(100)-(2×1), with one H on each dimer atom; site 1; (*Ge)₂(*SiH)GeH; bond to *Ge (a back bond)", "note": "No saddle was found. Its own record lists a doubt. A search for the etchant's first reaction there has a record of its own. Its path was found by leading the etchant in along one line, and a free one may react elsewhere first.", "r²SCAN+rVV10": 0.0}, {"member": "Si₀.₅Ge₀.₅(100)-(2×1), with one H on each dimer atom; site 1; (*Ge)₂(*SiH)GeH; bond to *SiH (a dimer bond)", "note": "No saddle was found. Its own record lists a doubt. A search for the etchant's first reaction there has a record of its own. Its path was found by leading the etchant in along one line, and a free one may react elsewhere first.", "r²SCAN+rVV10": 0.0}, {"member": "Si₀.₅Ge₀.₅(100)-(2×1), with one H on each dimer atom; site 2; (*Ge)(*GeH)(*Si)SiH; bond to *GeH (a dimer bond)", "note": "No saddle was found. Its own record lists a doubt. A search for the etchant's first reaction there has a record of its own. Its path was found by leading the etchant in along one line, and a free one may react elsewhere first.", "r²SCAN+rVV10": 0.0}, {"member": "Si₀.₅Ge₀.₅(100)-(2×1), with one H on each dimer atom; site 3; (*Si)₂(*SiH)GeH; bond to *Si (a back bond)", "note": "No saddle was found. Its own record lists a doubt. A search for the etchant's first reaction there has a record of its own. Its path was found by leading the etchant in along one line, and a free one may react elsewhere first.", "r²SCAN+rVV10": 0.0}, {"member": "Si₀.₅Ge₀.₅(100)-(2×1), with one H on each dimer atom; site 3; (*Si)₂(*SiH)GeH; bond to *SiH (a dimer bond)", "note": "No saddle was found. Its own record lists a doubt. A search for the etchant's first reaction there has a record of its own. Its path was found by leading the etchant in along one line, and a free one may react elsewhere first.", "r²SCAN+rVV10": 0.0}, {"member": "Si₀.₅Ge₀.₅(100)-(2×1), with one H on each dimer atom; site 4; (*Ge)₂(*GeH)SiH; bond to *GeH (a dimer bond)", "note": "No saddle was found. Its own record lists a doubt. A search for the etchant's first reaction there has a record of its own. Its path was found by leading the etchant in along one line, and a free one may react elsewhere first.", "r²SCAN+rVV10": 0.0}, {"member": "diamond(100)-(2×1), with one H on each dimer atom; site 1; (*C)₂(*CH)CH; bond to *C (a back bond)", "note": "Its own record lists a doubt. A search for the etchant's first reaction there has a record of its own. Its path was found by leading the etchant in along one line, and a free one may react elsewhere first.", "r²SCAN+rVV10": 1.57, "CCSD(T) on a cluster": 1.81, "HSE06-D3(BJ)": 1.69, "rev-vdW-DF2": 1.49, "RPBE": 1.67, "ωB97M-V": 1.86}, {"member": "diamond(100)-(2×1), with one H on each dimer atom; site 1; (*C)₂(*CH)CH; bond to *CH (a dimer bond)", "note": "Its own record lists a doubt.", "r²SCAN+rVV10": 1.45, "CCSD(T) on a cluster": 1.7, "HSE06-D3(BJ)": 1.61, "rev-vdW-DF2": 1.38, "RPBE": 1.6, "ωB97M-V": 1.74}], "agreement": {"margin": 0.03, "all methods but CCSD(T) on a cluster and RPBE": {"on_each_member's_sign": {"agree": 2, "disagree": 0}, "on_each_pair's_order": {"agree": 1, "disagree": 0}}, "all methods": {"on_each_member's_sign": {"agree": 2, "disagree": 0}, "on_each_pair's_order": {"agree": 1, "disagree": 0}}, "HSE06-D3(BJ) against r²SCAN+rVV10": {"on_each_member's_sign": {"agree": 2, "disagree": 0}, "on_each_pair's_order": {"agree": 1, "disagree": 0}, "mean_difference": 0.14, "mean_absolute_difference_as_percent_of_the_mean_size": 9.3, "mean_absolute_difference_in_changes_between_members_as_percent_of_their_mean_size": 33.3}, "rev-vdW-DF2 against r²SCAN+rVV10": {"on_each_member's_sign": {"agree": 2, "disagree": 0}, "on_each_pair's_order": {"agree": 1, "disagree": 0}, "mean_difference": -0.075, "mean_absolute_difference_as_percent_of_the_mean_size": 5.0, "mean_absolute_difference_in_changes_between_members_as_percent_of_their_mean_size": 8.3}, "ωB97M-V against r²SCAN+rVV10": {"on_each_member's_sign": {"agree": 2, "disagree": 0}, "on_each_pair's_order": {"agree": 1, "disagree": 0}, "mean_difference": 0.29, "mean_absolute_difference_as_percent_of_the_mean_size": 19.2, "mean_absolute_difference_in_changes_between_members_as_percent_of_their_mean_size": 0.0}, "CCSD(T) on a cluster against r²SCAN+rVV10": {"on_each_member's_sign": {"agree": 2, "disagree": 0}, "on_each_pair's_order": {"agree": 1, "disagree": 0}, "mean_difference": 0.245, "mean_absolute_difference_as_percent_of_the_mean_size": 16.2, "mean_absolute_difference_in_changes_between_members_as_percent_of_their_mean_size": 8.3}, "RPBE against r²SCAN+rVV10": {"on_each_member's_sign": {"agree": 2, "disagree": 0}, "on_each_pair's_order": {"agree": 1, "disagree": 0}, "mean_difference": 0.125, "mean_absolute_difference_as_percent_of_the_mean_size": 8.3, "mean_absolute_difference_in_changes_between_members_as_percent_of_their_mean_size": 41.7}}}, {"quantity": "the saddle's energy from the gas, in eV", "methods_and_checks": [{"for": ["Ge(100)-(2×1), with one H on each dimer atom; site 1; (*Ge)₂(*GeH)GeH; bond to *Ge (a back bond)", "Si(100)-(2×1), with one H on each dimer atom; site 1; (*Si)₂(*SiH)SiH; bond to *Si (a back bond)", "Si(100)-(2×1), with one H on each dimer atom; site 1; (*Si)₂(*SiH)SiH; bond to *SiH (a dimer bond)", "Si(111), with one H on each top Si atom; site 1; (*Si)₃SiH; bond to *Si (a back bond)", "Si₀.₅Ge₀.₅(100)-(2×1), with one H on each dimer atom; site 1; (*Ge)₂(*SiH)GeH; bond to *Ge (a back bond)", "Si₀.₅Ge₀.₅(100)-(2×1), with one H on each dimer atom; site 2; (*Ge)(*GeH)(*Si)SiH; bond to *GeH (a dimer bond)", "Si₀.₅Ge₀.₅(100)-(2×1), with one H on each dimer atom; site 3; (*Si)₂(*SiH)GeH; bond to *Si (a back bond)", "Si₀.₅Ge₀.₅(100)-(2×1), with one H on each dimer atom; site 4; (*Ge)₂(*GeH)SiH; bond to *GeH (a dimer bond)", "diamond(100)-(2×1), with one H on each dimer atom; site 1; (*C)₂(*CH)CH; bond to *C (a back bond)", "diamond(100)-(2×1), with one H on each dimer atom; site 1; (*C)₂(*CH)CH; bond to *CH (a dimer bond)"], "about": "Plane-wave PAW DFT on slabs in the DFT code, with no zero-point terms. A learned potential proposed the structures, r²SCAN+rVV10 converged them, and any other method is a single point on those. For five abstractions of H from silanes and germane by H or Br atoms in the gas, whose measured activation energies are 0.03 to 0.22 eV, r²SCAN+rVV10 and HSE06-D3(BJ) gave no barrier, and CCSD(T) on r²SCAN+rVV10's paths was 67% too low, so all missed our mark. The highest step of one atom's removal didn't predict the measured activation energies of eight whole etches of Si and SiO₂, and missed our mark. Three of those, all by halogens or their atoms, had a stage for which no path to a stable product was found, and the other five were off by 0.8 eV on average (about 80%). RPBE has no dispersion term, so can put a state that dispersion binds, as it does a large adsorbed molecule, far too high. The methods' agreement is therefore also counted without it. A value “on a cluster” is a hybrid's on the slab, corrected to the named method on a cluster that is cut from it, and so isn't independent of that hybrid's."}, {"for": ["Si₀.₅Ge₀.₅(100)-(2×1), with one H on each dimer atom; site 1; (*Ge)₂(*SiH)GeH; bond to *SiH (a dimer bond)", "Si₀.₅Ge₀.₅(100)-(2×1), with one H on each dimer atom; site 3; (*Si)₂(*SiH)GeH; bond to *SiH (a dimer bond)"], "about": "Plane-wave PAW DFT on slabs in the DFT code, with no zero-point terms. A learned potential proposed the structures, r²SCAN+rVV10 converged them, and any other method is a single point on those. For five abstractions of H from silanes and germane by H or Br atoms in the gas, whose measured activation energies are 0.03 to 0.22 eV, r²SCAN+rVV10 and HSE06-D3(BJ) gave no barrier, and CCSD(T) on r²SCAN+rVV10's paths was 67% too low, so all missed our mark. The highest step of one atom's removal didn't predict the measured activation energies of eight whole etches of Si and SiO₂, and missed our mark. Three of those, all by halogens or their atoms, had a stage for which no path to a stable product was found, and the other five were off by 0.8 eV on average (about 80%). RPBE has no dispersion term, so can put a state that dispersion binds, as it does a large adsorbed molecule, far too high. The methods' agreement is therefore also counted without it."}], "members": [{"member": "Ge(100)-(2×1), with one H on each dimer atom; site 1; (*Ge)₂(*GeH)GeH; bond to *Ge (a back bond)", "note": "A path with no barrier was found. A search for the etchant's first reaction there has a record of its own. Its path was found by leading the etchant in along one line, and a free one may react elsewhere first."}, {"member": "Si(100)-(2×1), with one H on each dimer atom; site 1; (*Si)₂(*SiH)SiH; bond to *Si (a back bond)", "note": "A path with no barrier was found. A search for the etchant's first reaction there has a record of its own. Its path was found by leading the etchant in along one line, and a free one may react elsewhere first."}, {"member": "Si(100)-(2×1), with one H on each dimer atom; site 1; (*Si)₂(*SiH)SiH; bond to *SiH (a dimer bond)", "note": "A path with no barrier was found. Its path was found by leading the etchant in along one line, and a free one may react elsewhere first."}, {"member": "Si(111), with one H on each top Si atom; site 1; (*Si)₃SiH; bond to *Si (a back bond)", "note": "A path with no barrier was found. A search for the etchant's first reaction there has a record of its own. Its path was found by leading the etchant in along one line, and a free one may react elsewhere first."}, {"member": "Si₀.₅Ge₀.₅(100)-(2×1), with one H on each dimer atom; site 1; (*Ge)₂(*SiH)GeH; bond to *Ge (a back bond)", "note": "A path with no barrier was found. A search for the etchant's first reaction there has a record of its own. Its path was found by leading the etchant in along one line, and a free one may react elsewhere first."}, {"member": "Si₀.₅Ge₀.₅(100)-(2×1), with one H on each dimer atom; site 1; (*Ge)₂(*SiH)GeH; bond to *SiH (a dimer bond)", "note": "A path with no barrier was found. A search for the etchant's first reaction there has a record of its own. Its path was found by leading the etchant in along one line, and a free one may react elsewhere first."}, {"member": "Si₀.₅Ge₀.₅(100)-(2×1), with one H on each dimer atom; site 2; (*Ge)(*GeH)(*Si)SiH; bond to *GeH (a dimer bond)", "note": "A path with no barrier was found. A search for the etchant's first reaction there has a record of its own. Its path was found by leading the etchant in along one line, and a free one may react elsewhere first."}, {"member": "Si₀.₅Ge₀.₅(100)-(2×1), with one H on each dimer atom; site 3; (*Si)₂(*SiH)GeH; bond to *Si (a back bond)", "note": "A path with no barrier was found. A search for the etchant's first reaction there has a record of its own. Its path was found by leading the etchant in along one line, and a free one may react elsewhere first."}, {"member": "Si₀.₅Ge₀.₅(100)-(2×1), with one H on each dimer atom; site 3; (*Si)₂(*SiH)GeH; bond to *SiH (a dimer bond)", "note": "A path with no barrier was found. A search for the etchant's first reaction there has a record of its own. Its path was found by leading the etchant in along one line, and a free one may react elsewhere first."}, {"member": "Si₀.₅Ge₀.₅(100)-(2×1), with one H on each dimer atom; site 4; (*Ge)₂(*GeH)SiH; bond to *GeH (a dimer bond)", "note": "A path with no barrier was found. A search for the etchant's first reaction there has a record of its own. Its path was found by leading the etchant in along one line, and a free one may react elsewhere first."}, {"member": "diamond(100)-(2×1), with one H on each dimer atom; site 1; (*C)₂(*CH)CH; bond to *C (a back bond)", "note": "Its own record lists a doubt. A search for the etchant's first reaction there has a record of its own. Its path was found by leading the etchant in along one line, and a free one may react elsewhere first.", "r²SCAN+rVV10": 1.48, "CCSD(T) on a cluster": 1.81, "HSE06-D3(BJ)": 1.69, "rev-vdW-DF2": 1.39, "RPBE": 1.67, "ωB97M-V": 1.86}, {"member": "diamond(100)-(2×1), with one H on each dimer atom; site 1; (*C)₂(*CH)CH; bond to *CH (a dimer bond)", "note": "Its own record lists a doubt.", "r²SCAN+rVV10": 1.36, "CCSD(T) on a cluster": 1.7, "HSE06-D3(BJ)": 1.61, "rev-vdW-DF2": 1.28, "RPBE": 1.6, "ωB97M-V": 1.74}], "agreement": {"margin": 0.03, "all methods but CCSD(T) on a cluster and RPBE": {"on_each_member's_sign": {"agree": 2, "disagree": 0}, "on_each_pair's_order": {"agree": 1, "disagree": 0}}, "all methods": {"on_each_member's_sign": {"agree": 2, "disagree": 0}, "on_each_pair's_order": {"agree": 1, "disagree": 0}}, "HSE06-D3(BJ) against r²SCAN+rVV10": {"on_each_member's_sign": {"agree": 2, "disagree": 0}, "on_each_pair's_order": {"agree": 1, "disagree": 0}, "mean_difference": 0.23, "mean_absolute_difference_as_percent_of_the_mean_size": 16.2, "mean_absolute_difference_in_changes_between_members_as_percent_of_their_mean_size": 33.3}, "rev-vdW-DF2 against r²SCAN+rVV10": {"on_each_member's_sign": {"agree": 2, "disagree": 0}, "on_each_pair's_order": {"agree": 1, "disagree": 0}, "mean_difference": -0.085, "mean_absolute_difference_as_percent_of_the_mean_size": 6.0, "mean_absolute_difference_in_changes_between_members_as_percent_of_their_mean_size": 8.3}, "ωB97M-V against r²SCAN+rVV10": {"on_each_member's_sign": {"agree": 2, "disagree": 0}, "on_each_pair's_order": {"agree": 1, "disagree": 0}, "mean_difference": 0.38, "mean_absolute_difference_as_percent_of_the_mean_size": 26.8, "mean_absolute_difference_in_changes_between_members_as_percent_of_their_mean_size": 0.0}, "CCSD(T) on a cluster against r²SCAN+rVV10": {"on_each_member's_sign": {"agree": 2, "disagree": 0}, "on_each_pair's_order": {"agree": 1, "disagree": 0}, "mean_difference": 0.335, "mean_absolute_difference_as_percent_of_the_mean_size": 23.6, "mean_absolute_difference_in_changes_between_members_as_percent_of_their_mean_size": 8.3}, "RPBE against r²SCAN+rVV10": {"on_each_member's_sign": {"agree": 2, "disagree": 0}, "on_each_pair's_order": {"agree": 1, "disagree": 0}, "mean_difference": 0.215, "mean_absolute_difference_as_percent_of_the_mean_size": 15.1, "mean_absolute_difference_in_changes_between_members_as_percent_of_their_mean_size": 41.7}}}, {"quantity": "the reaction energy, in eV", "methods_and_checks": [{"for": ["Ge(100)-(2×1), with one H on each dimer atom; site 1; (*Ge)₂(*GeH)GeH; bond to *Ge (a back bond)", "Si(100)-(2×1), with one H on each dimer atom; site 1; (*Si)₂(*SiH)SiH; bond to *Si (a back bond)", "Si(100)-(2×1), with one H on each dimer atom; site 1; (*Si)₂(*SiH)SiH; bond to *SiH (a dimer bond)", "Si(111), with one H on each top Si atom; site 1; (*Si)₃SiH; bond to *Si (a back bond)", "Si₀.₅Ge₀.₅(100)-(2×1), with one H on each dimer atom; site 1; (*Ge)₂(*SiH)GeH; bond to *Ge (a back bond)", "Si₀.₅Ge₀.₅(100)-(2×1), with one H on each dimer atom; site 2; (*Ge)(*GeH)(*Si)SiH; bond to *GeH (a dimer bond)", "Si₀.₅Ge₀.₅(100)-(2×1), with one H on each dimer atom; site 3; (*Si)₂(*SiH)GeH; bond to *Si (a back bond)", "Si₀.₅Ge₀.₅(100)-(2×1), with one H on each dimer atom; site 4; (*Ge)₂(*GeH)SiH; bond to *GeH (a dimer bond)", "diamond(100)-(2×1), with one H on each dimer atom; site 1; (*C)₂(*CH)CH; bond to *C (a back bond)", "diamond(100)-(2×1), with one H on each dimer atom; site 1; (*C)₂(*CH)CH; bond to *CH (a dimer bond)"], "about": "Plane-wave PAW DFT on slabs in the DFT code, with no zero-point terms. A learned potential proposed the structures, r²SCAN+rVV10 converged them, and any other method is a single point on those. For five abstractions of H from silanes and germane by H or Br atoms in the gas, whose measured activation energies are 0.03 to 0.22 eV, r²SCAN+rVV10 and HSE06-D3(BJ) gave no barrier, and CCSD(T) on r²SCAN+rVV10's paths was 67% too low, so all missed our mark. The highest step of one atom's removal didn't predict the measured activation energies of eight whole etches of Si and SiO₂, and missed our mark. Three of those, all by halogens or their atoms, had a stage for which no path to a stable product was found, and the other five were off by 0.8 eV on average (about 80%). RPBE has no dispersion term, so can put a state that dispersion binds, as it does a large adsorbed molecule, far too high. The methods' agreement is therefore also counted without it. A value “on a cluster” is a hybrid's on the slab, corrected to the named method on a cluster that is cut from it, and so isn't independent of that hybrid's."}, {"for": ["Si₀.₅Ge₀.₅(100)-(2×1), with one H on each dimer atom; site 1; (*Ge)₂(*SiH)GeH; bond to *SiH (a dimer bond)", "Si₀.₅Ge₀.₅(100)-(2×1), with one H on each dimer atom; site 3; (*Si)₂(*SiH)GeH; bond to *SiH (a dimer bond)"], "about": "Plane-wave PAW DFT on slabs in the DFT code, with no zero-point terms. A learned potential proposed the structures, r²SCAN+rVV10 converged them, and any other method is a single point on those. For five abstractions of H from silanes and germane by H or Br atoms in the gas, whose measured activation energies are 0.03 to 0.22 eV, r²SCAN+rVV10 and HSE06-D3(BJ) gave no barrier, and CCSD(T) on r²SCAN+rVV10's paths was 67% too low, so all missed our mark. The highest step of one atom's removal didn't predict the measured activation energies of eight whole etches of Si and SiO₂, and missed our mark. Three of those, all by halogens or their atoms, had a stage for which no path to a stable product was found, and the other five were off by 0.8 eV on average (about 80%). RPBE has no dispersion term, so can put a state that dispersion binds, as it does a large adsorbed molecule, far too high. The methods' agreement is therefore also counted without it."}], "members": [{"member": "Ge(100)-(2×1), with one H on each dimer atom; site 1; (*Ge)₂(*GeH)GeH; bond to *Ge (a back bond)", "note": "Its own record lists a doubt. A search for the etchant's first reaction there has a record of its own.", "r²SCAN+rVV10": -1.03, "HSE06-D3(BJ)": -0.94, "rev-vdW-DF2": -1.17, "RPBE": -0.96, "ωB97M-V on a cluster": -1.03}, {"member": "Si(100)-(2×1), with one H on each dimer atom; site 1; (*Si)₂(*SiH)SiH; bond to *Si (a back bond)", "note": "Its own record lists a doubt. A search for the etchant's first reaction there has a record of its own.", "r²SCAN+rVV10": -0.99, "CCSD(T) on a cluster": -0.91, "HSE06-D3(BJ)": -0.92, "rev-vdW-DF2": -1.07, "RPBE": -0.85, "ωB97M-V on a cluster": -0.96}, {"member": "Si(100)-(2×1), with one H on each dimer atom; site 1; (*Si)₂(*SiH)SiH; bond to *SiH (a dimer bond)", "note": "Its own record lists a doubt.", "r²SCAN+rVV10": -1.31, "CCSD(T) on a cluster": -1.24, "HSE06-D3(BJ)": -1.24, "rev-vdW-DF2": -1.36, "RPBE": -1.08, "ωB97M-V": -1.25}, {"member": "Si(111), with one H on each top Si atom; site 1; (*Si)₃SiH; bond to *Si (a back bond)", "note": "Its own record lists a doubt. A search for the etchant's first reaction there has a record of its own.", "r²SCAN+rVV10": -0.81, "CCSD(T) on a cluster": -0.71, "HSE06-D3(BJ)": -0.75, "rev-vdW-DF2": -0.91, "RPBE": -0.67, "ωB97M-V on a cluster": -0.78}, {"member": "Si₀.₅Ge₀.₅(100)-(2×1), with one H on each dimer atom; site 1; (*Ge)₂(*SiH)GeH; bond to *Ge (a back bond)", "note": "Its own record lists a doubt. A search for the etchant's first reaction there has a record of its own.", "r²SCAN+rVV10": -1.07, "CCSD(T) on a cluster": -0.97, "HSE06-D3(BJ)": -0.98, "rev-vdW-DF2": -1.19, "RPBE": -1.01, "ωB97M-V on a cluster": -1.08}, {"member": "Si₀.₅Ge₀.₅(100)-(2×1), with one H on each dimer atom; site 1; (*Ge)₂(*SiH)GeH; bond to *SiH (a dimer bond)", "note": "Its own record lists a doubt. A search for the etchant's first reaction there has a record of its own.", "r²SCAN+rVV10": -1.21, "HSE06-D3(BJ)": -1.15, "rev-vdW-DF2": -1.26, "RPBE": -1.01, "ωB97M-V": -1.14}, {"member": "Si₀.₅Ge₀.₅(100)-(2×1), with one H on each dimer atom; site 2; (*Ge)(*GeH)(*Si)SiH; bond to *GeH (a dimer bond)", "note": "Its own record lists a doubt. A search for the etchant's first reaction there has a record of its own.", "r²SCAN+rVV10": -1.48, "HSE06-D3(BJ)": -1.41, "rev-vdW-DF2": -1.58, "RPBE": -1.32, "ωB97M-V on a cluster": -1.53}, {"member": "Si₀.₅Ge₀.₅(100)-(2×1), with one H on each dimer atom; site 3; (*Si)₂(*SiH)GeH; bond to *Si (a back bond)", "note": "Its own record lists a doubt. A search for the etchant's first reaction there has a record of its own.", "r²SCAN+rVV10": -0.89, "CCSD(T) on a cluster": -0.78, "HSE06-D3(BJ)": -0.82, "rev-vdW-DF2": -0.98, "RPBE": -0.78, "ωB97M-V on a cluster": -0.83}, {"member": "Si₀.₅Ge₀.₅(100)-(2×1), with one H on each dimer atom; site 3; (*Si)₂(*SiH)GeH; bond to *SiH (a dimer bond)", "note": "Its own record lists a doubt. A search for the etchant's first reaction there has a record of its own.", "r²SCAN+rVV10": -1.15, "HSE06-D3(BJ)": -1.09, "rev-vdW-DF2": -1.2, "RPBE": -0.94, "ωB97M-V": -1.07}, {"member": "Si₀.₅Ge₀.₅(100)-(2×1), with one H on each dimer atom; site 4; (*Ge)₂(*GeH)SiH; bond to *GeH (a dimer bond)", "note": "Its own record lists a doubt. A search for the etchant's first reaction there has a record of its own.", "r²SCAN+rVV10": -1.45, "HSE06-D3(BJ)": -1.38, "rev-vdW-DF2": -1.53, "RPBE": -1.28, "ωB97M-V on a cluster": -1.51}, {"member": "diamond(100)-(2×1), with one H on each dimer atom; site 1; (*C)₂(*CH)CH; bond to *C (a back bond)", "note": "Its own record lists a doubt. A search for the etchant's first reaction there has a record of its own.", "r²SCAN+rVV10": 0.51, "CCSD(T) on a cluster": 0.78, "HSE06-D3(BJ)": 0.7, "rev-vdW-DF2": 0.58, "RPBE": 0.82, "ωB97M-V": 0.76}, {"member": "diamond(100)-(2×1), with one H on each dimer atom; site 1; (*C)₂(*CH)CH; bond to *CH (a dimer bond)", "note": "Its own record lists a doubt.", "r²SCAN+rVV10": -0.85, "CCSD(T) on a cluster": -0.59, "HSE06-D3(BJ)": -0.65, "rev-vdW-DF2": -0.72, "RPBE": -0.4, "ωB97M-V": -0.6}], "agreement": {"margin": 0.03, "all methods but RPBE and ωB97M-V on a cluster and CCSD(T) on a cluster": {"on_each_member's_sign": {"agree": 12, "disagree": 0}, "on_each_pair's_order": {"agree": 60, "disagree": 1, "too_close_to_tell": 5}}, "all methods": {"on_each_member's_sign": {"agree": 12, "disagree": 0}, "on_each_pair's_order": {"agree": 59, "disagree": 2, "too_close_to_tell": 5}}, "HSE06-D3(BJ) against r²SCAN+rVV10": {"on_each_member's_sign": {"agree": 12, "disagree": 0}, "on_each_pair's_order": {"agree": 63, "disagree": 1, "too_close_to_tell": 2}, "mean_difference": 0.0917, "mean_absolute_difference_as_percent_of_the_mean_size": 8.6, "mean_absolute_difference_in_changes_between_members_as_percent_of_their_mean_size": 9.2}, "rev-vdW-DF2 against r²SCAN+rVV10": {"on_each_member's_sign": {"agree": 12, "disagree": 0}, "on_each_pair's_order": {"agree": 61, "disagree": 1, "too_close_to_tell": 4}, "mean_difference": -0.055, "mean_absolute_difference_as_percent_of_the_mean_size": 8.3, "mean_absolute_difference_in_changes_between_members_as_percent_of_their_mean_size": 16.4}, "ωB97M-V against r²SCAN+rVV10": {"on_each_member's_sign": {"agree": 5, "disagree": 0}, "on_each_pair's_order": {"agree": 10, "disagree": 0}, "mean_difference": 0.142, "mean_absolute_difference_as_percent_of_the_mean_size": 14.1, "mean_absolute_difference_in_changes_between_members_as_percent_of_their_mean_size": 14.0}, "RPBE against r²SCAN+rVV10": {"on_each_member's_sign": {"agree": 12, "disagree": 0}, "on_each_pair's_order": {"agree": 61, "disagree": 2, "too_close_to_tell": 3}, "mean_difference": 0.188, "mean_absolute_difference_as_percent_of_the_mean_size": 17.6, "mean_absolute_difference_in_changes_between_members_as_percent_of_their_mean_size": 23.7}, "ωB97M-V on a cluster against r²SCAN+rVV10": {"on_each_member's_sign": {"agree": 7, "disagree": 0}, "on_each_pair's_order": {"agree": 20, "disagree": 0, "too_close_to_tell": 1}, "mean_difference": 0.0, "mean_absolute_difference_as_percent_of_the_mean_size": 3.1, "mean_absolute_difference_in_changes_between_members_as_percent_of_their_mean_size": 17.4}, "CCSD(T) on a cluster against r²SCAN+rVV10": {"on_each_member's_sign": {"agree": 7, "disagree": 0}, "on_each_pair's_order": {"agree": 20, "disagree": 1}, "mean_difference": 0.141, "mean_absolute_difference_as_percent_of_the_mean_size": 15.4, "mean_absolute_difference_in_changes_between_members_as_percent_of_their_mean_size": 15.8}}}, {"quantity": "the adsorption energy, in eV", "methods_and_checks": ["Plane-wave PAW DFT on slabs in the DFT code, with no zero-point terms. A learned potential proposed the structures, r²SCAN+rVV10 converged them, and any other method is a single point on those. For five abstractions of H from silanes and germane by H or Br atoms in the gas, whose measured activation energies are 0.03 to 0.22 eV, r²SCAN+rVV10 and HSE06-D3(BJ) gave no barrier, and CCSD(T) on r²SCAN+rVV10's paths was 67% too low, so all missed our mark. The highest step of one atom's removal didn't predict the measured activation energies of eight whole etches of Si and SiO₂, and missed our mark. Three of those, all by halogens or their atoms, had a stage for which no path to a stable product was found, and the other five were off by 0.8 eV on average (about 80%). RPBE has no dispersion term, so can put a state that dispersion binds, as it does a large adsorbed molecule, far too high. The methods' agreement is therefore also counted without it. A value “on a cluster” is a hybrid's on the slab, corrected to the named method on a cluster that is cut from it, and so isn't independent of that hybrid's."], "members": [{"member": "diamond(100)-(2×1), with one H on each dimer atom; site 1; (*C)₂(*CH)CH; bond to *C (a back bond)", "note": "Its own record lists a doubt. A search for the etchant's first reaction there has a record of its own.", "r²SCAN+rVV10": -0.09, "CCSD(T) on a cluster": 0.03, "HSE06-D3(BJ)": 0.0, "rev-vdW-DF2": -0.11, "RPBE": 0.08, "ωB97M-V": 0.07}, {"member": "diamond(100)-(2×1), with one H on each dimer atom; site 1; (*C)₂(*CH)CH; bond to *CH (a dimer bond)", "note": "Its own record lists a doubt.", "r²SCAN+rVV10": -0.09, "CCSD(T) on a cluster": 0.02, "HSE06-D3(BJ)": 0.0, "rev-vdW-DF2": -0.1, "RPBE": 0.08, "ωB97M-V": 0.06}], "agreement": {"margin": 0.03, "all methods but CCSD(T) on a cluster and RPBE": {"on_each_member's_sign": {"agree": 0, "disagree": 2}, "on_each_pair's_order": {"agree": 0, "disagree": 0, "too_close_to_tell": 1}}, "all methods": {"on_each_member's_sign": {"agree": 0, "disagree": 2}, "on_each_pair's_order": {"agree": 0, "disagree": 0, "too_close_to_tell": 1}}, "HSE06-D3(BJ) against r²SCAN+rVV10": {"on_each_member's_sign": {"agree": 0, "disagree": 0, "too_close_to_tell": 2}, "on_each_pair's_order": {"agree": 0, "disagree": 0, "too_close_to_tell": 1}, "mean_difference": 0.09, "mean_absolute_difference_as_percent_of_the_mean_size": 100.0, "mean_absolute_difference_in_changes_between_members_as_percent_of_their_mean_size": null}, "rev-vdW-DF2 against r²SCAN+rVV10": {"on_each_member's_sign": {"agree": 2, "disagree": 0}, "on_each_pair's_order": {"agree": 0, "disagree": 0, "too_close_to_tell": 1}, "mean_difference": -0.015, "mean_absolute_difference_as_percent_of_the_mean_size": 16.7, "mean_absolute_difference_in_changes_between_members_as_percent_of_their_mean_size": null}, "ωB97M-V against r²SCAN+rVV10": {"on_each_member's_sign": {"agree": 0, "disagree": 2}, "on_each_pair's_order": {"agree": 0, "disagree": 0, "too_close_to_tell": 1}, "mean_difference": 0.155, "mean_absolute_difference_as_percent_of_the_mean_size": 172.2, "mean_absolute_difference_in_changes_between_members_as_percent_of_their_mean_size": null}, "CCSD(T) on a cluster against r²SCAN+rVV10": {"on_each_member's_sign": {"agree": 0, "disagree": 0, "too_close_to_tell": 2}, "on_each_pair's_order": {"agree": 0, "disagree": 0, "too_close_to_tell": 1}, "mean_difference": 0.115, "mean_absolute_difference_as_percent_of_the_mean_size": 127.8, "mean_absolute_difference_in_changes_between_members_as_percent_of_their_mean_size": null}, "RPBE against r²SCAN+rVV10": {"on_each_member's_sign": {"agree": 0, "disagree": 2}, "on_each_pair's_order": {"agree": 0, "disagree": 0, "too_close_to_tell": 1}, "mean_difference": 0.17, "mean_absolute_difference_as_percent_of_the_mean_size": 188.9, "mean_absolute_difference_in_changes_between_members_as_percent_of_their_mean_size": null}}}]}